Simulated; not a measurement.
{"defect": "a vacancy of O", "passivant": "2 Cl", "place": "0.5 Å into the amorphous InGaZnO₄ from interface 1, amorphous InGaZnO₄ under amorphous SiO₂", "stack": "amorphous SiO₂ on amorphous InGaZnO₄ (model 2)", "series": ["the passivants of one O vacancy (at O186, a vacancy of O) in a stack of amorphous SiO₂ on amorphous InGaZnO₄ (model 2), by the passivant"], "model": "The clean cell has 245 atoms and is 11.0 × 11.0 Å in the plane. It repeats 14 Å of amorphous InGaZnO₄ and 13 Å of amorphous SiO₂, with no vacuum. The periodic stack has 14 Å of amorphous InGaZnO₄ and 13 Å of amorphous SiO₂, with two abrupt interfaces and no hydrogen. Both glasses were melted and quenched together, with walls to keep their cations from mixing, on the learned potential NEP89, and then annealed on the learned potential PET-MAD, while a restraint kept the layers from polarising along the normal. This one was chosen from 8 that r²SCAN relaxed, by their energies, gaps, built-in fields and odd coordinations. r²SCAN aged it by keeping whichever of 280 local disturbances lowered it, and relaxed its atoms and its period at a fixed area. It is one model of many possible local structures.", "method": "Plane-wave PAW DFT in our DFT code, with waves that fade out about a cutoff of 510 eV and end at 561, the one k-point (¼, ¼, ¼) and 0.01 eV of Gaussian smearing. The meta-GGA r²SCAN and the screened hybrid HSE06 each relaxed all the atoms, at a fixed lattice. The learned potential PET-MAD, which knows no charge, relaxed 52 starts of the bare defect and 58 with the passivant, and proposed their forms. Rough neutral single points, and then the relaxed states' orbitals, suggested which charges could be stable with the Fermi level between about -1.5 and 4.2 eV on HSE06's scale below. No charge past ±4 was tried, nor past ±2 in a cell that differs from the clean one only by an O atom or an added H. r²SCAN relaxed the likeliest forms, and any that were built by rule, with the charge +2, +1 or 0 when bare and +2, +1 or 0 with the passivant. In each charge that the bare defect or the passivated one held, it also relaxed any new form among the lowest two that another learned potential found from those forms and 32 or more distortions. For the bare and the passivated defect that search had two rounds, whose starts and forms are counted together, repeats included. The second had more and other distortions, and handed up to twice as many forms to r²SCAN. HSE06 relaxed the lowest of them, and further starts. Each charge's lowest state was then solved again with a free spin and a search for lower electronic states. A charge counts only if it stays at the defect, and its periodic images are removed by this study's own solution of Komsa and Pasquarello's model for layered dielectrics. The single points are only of the charges that HSE06 holds. So small a cell can't show a shallow level. A layer's band edges are calculated apart, in the same functional on a k-mesh, and lined up by the potential at its inner atoms. They are the bulk material's, and lack a thin layer's confinement, though a monolayer's are those of the lone sheet. A crystal's have r²SCAN's shift from spin–orbit coupling, which nothing else has, and a glass's lie in the tails of its bands. No energy has vibrations or temperature.", "known_errors": "Against 10 measured activation energies of H₂'s reaction with dangling bonds and of the H's loss, with zero-point terms, HSE06 was 0.35 eV off on average (16% of their size). That missed our marks, but beat predicting no change between like cases. The others' mean misses were: HISS 0.36 eV (17%), r²SCAN 0.39 eV (18%). At the Si and Ge of a channel, its barriers counted from H₂ in the gas were on average 0.33 eV too low (21%), and its energies to free an H atom 0.48 eV too high (18%). Some of the measured barriers count from H₂ dissolved in the oxide, which could move that first error by 0.1 eV (6%) either way. Those are all in Si, SiGe, SiC or SiO₂, and no other material's, passivant's or step's energy was checked. r²SCAN's anharmonic X–H stretches were on average 2.6% from 12 measured ones, some of them on free surfaces. That failed our check, as it did no better between like cases than predicting no change. Against 10 measured levels of dangling bonds at Si and SiC under SiO₂, HSE06 was 0.58 eV off on average (28% of the gap). That failed our check, as it did no better between like cases than predicting no change. On Si its +1/0 levels were on average 0.31 eV too low (28%), and its 0/−1 levels 0.13 eV too high (12%). On SiC those of a C adatom over a second-layer C, which may not be the measured centre, were 2.01 eV too high (62%). Against 46 measured levels of main-group defects in bulk crystals, placed in the middle of such stacks' channels, HSE06 gave a value for 43, and was 0.13 eV off on average (7% of the gap). That missed our marks, but beat predicting no change between like cases. Against 24 measured levels of transition metals placed likewise, HSE06 was 0.18 eV off on average (13% of the gap). That passed our check. Against 9 measured levels in insulators, which are less surely assigned, HSE06 gave a value for 7, and was 0.54 eV off on average (8% of the insulator's calculated gap), mostly too low. That missed our marks, but beat predicting no change between like cases. Against 36 measured valence offsets at insulators, HSE06 was 0.73 eV off on average (36% of their size), mostly too low. That missed our marks, but beat predicting no change between like cases. HSE06's isotropic hyperfine couplings were a median of 22% from 9 measured ones. That missed our marks, but beat predicting no change between like cases. This stack's HSE06 barrier for holes from amorphous InGaZnO₄ into amorphous SiO₂, as a mean over its interfaces, is 0.48 eV (30%) under one laboratory's measurement. A 4×4 k-mesh moved r²SCAN's formation energies of seven defects by up to 0.03 eV (about 1%) in a stack on Si that is 12 Å wide, and a Si vacancy's by 0.18 eV (about 5%) in one of 11 Å. The search for forms had one round unless the method says two, and it can miss a lower one, above all in a glass. After one round, a harder search put some charge over 0.1 eV lower in r²SCAN in 18 of 70 random defects, by 0.55 eV on average (19% of those formation energies) and up to 1.3. After two, a third round did so in 8 of 50 others, by 0.47 eV on average (23% of those formation energies) and up to 1.0. A state with fewer than two unpaired electrons had our DFT code's light search for lower electronic states, and its standard one lowered none of 180 such states. In 139 defects, VASP's r²SCAN levels on the same structures differed by 0.02 eV on average (0.8% of the first layer's HSE06 gap). In 73 cases drawn at random, a wider search from another seed found a passivated form over 0.1 eV lower in r²SCAN for 21, by up to 3.44 eV (74% of its binding energy). In 69 cases, VASP's r²SCAN binding energy on the same structures differed by 0.03 eV on average (0.5%).", "notes": ["Bare: In HSE06 these atoms have left their sites in the clean stack, by up to 2.2 Å: in charge +2, Si157; in charge +1 and 0, Zn44 and Si157. The energies and levels of such a charge include that rearrangement.", "Bare: In HSE06's charge +2, +1 and 0 the stack has rebonded well beyond the defect, and an atom over 5 Å away has moved by over 1 Å. Its energy and levels include that rearrangement.", "Bare: No vacancy was annealed. An ionic glass can close up around an ionised one, so charge +2 may reach lower forms, which would raise its levels. In two bulk cells of amorphous IGZO, anneals gained 0.5 to 0.9 eV, though much of that may have been the glass's own ageing.", "Bare: A level within about 1 eV of an edge of amorphous InGaZnO₄ may be that of a carrier which the glass traps by itself, beside the defect.", "Bare: At a level outside the gap of amorphous InGaZnO₄, one of the two charges would in time give its carrier to those bands. It stays at the defect here, since this thin cell's gap is wider or its own atoms hold it.", "With the passivant: In HSE06 these atoms have left their sites in the clean stack, by up to 1.8 Å: in charge 0, Zn44, O134 and O233. The energies and levels of such a charge include that rearrangement.", "With the passivant: None of the other charges that were tried gave HSE06 a deep level in that range. This cell can't show a shallow level.", "Bare: In HSE06's charge +2, +1 and 0 the atoms that have moved or rebonded reach nearly or right across the cell, so that form may need its own periodic images. "], "conventions": "Edges, levels and orbitals count from each functional's own valence edge of amorphous InGaZnO₄, where that layer comes nearest to the bare defect. A built-in field makes that edge vary with depth, which moves any energy that changes the charge. A binding energy is what it takes to remove the passivant, and a reaction energy is negative where passivation gives energy off. An energy at an edge or at mid-gap has the Fermi level there in amorphous InGaZnO₄, and each defect in its lowest held charge. Atoms keep their numbers in the clean stack, added ones follow those, and z runs across the layers. Each near atom is at its periodic image nearest the defect, so a bond may cross the cell's edge. An IAO charge is an atom's charge in our DFT code's intrinsic atomic orbitals.", "band_edges_eV": {"HSE06": {"amorphous InGaZnO₄": {"valence": 0.0, "conduction": 2.62}, "amorphous SiO₂": {"valence": -1.47, "conduction": 6.0}}, "HISS": {"amorphous InGaZnO₄": {"valence": 0.0, "conduction": 3.55}, "amorphous SiO₂": {"valence": -1.63, "conduction": 6.91}}, "TASK": {"amorphous InGaZnO₄": {"valence": 0.0, "conduction": 2.47}, "amorphous SiO₂": {"valence": -1.7, "conduction": 6.8}}, "r²SCAN": {"amorphous InGaZnO₄": {"valence": 0.0, "conduction": 1.51}, "amorphous SiO₂": {"valence": -1.45, "conduction": 4.91}}}, "binding_energy_eV": {"against 2 free Cl atoms": {"with both in charge 0": {"HSE06": 6.63, "HISS": 6.72, "r²SCAN": 7.33}, "at the valence edge": {"HSE06": 1.04, "HISS": -0.1, "r²SCAN": 3.52}, "at mid-gap": {"HSE06": 3.66, "HISS": 3.45, "r²SCAN": 5.03}, "at the conduction edge": {"HSE06": 6.28, "HISS": 6.72, "r²SCAN": 6.54}}}, "reaction_energy_at_mid-gap_eV": {"exchanging atoms with Cl₂ molecules": {"HSE06": -1.05, "HISS": -1.04, "r²SCAN": -2.43}, "from 2 HCl, giving off H₂": {"HSE06": 0.91, "HISS": 1.0}}, "effect on the gap of amorphous InGaZnO₄": {"bare, it has the charge +2 across the gap, as a fixed charge or an ionised donor; with the passivant, it is neutral across the gap": ["HSE06", "r²SCAN"], "bare, it has a deep level in the gap; with the passivant, it is neutral across the gap": ["HISS"]}, "lowest_held_charges_as_the_Fermi_level_rises_through_that_gap": {"bare": {"HSE06": ["+2"], "HISS": ["+2", "0"], "TASK": ["+2", "0"], "r²SCAN": ["+2"]}, "passivated": {"HSE06": ["0"], "HISS": ["0"], "r²SCAN": ["0"]}}, "charge_transition_levels_eV": {"bare": {"+2/+1, which are never the lowest together in HSE06": {"HSE06": 3.08, "HISS": 3.72, "TASK": 2.25, "r²SCAN": 2.15}, "+2/0": {"HSE06": 2.8, "HISS": 3.41, "TASK": 1.97, "r²SCAN": 1.91}, "+1/0, which are never the lowest together in HSE06": {"HSE06": 2.51, "HISS": 3.09, "TASK": 1.7, "r²SCAN": 1.67}}, "passivated": "No deep level was found."}, "agreement_of_the_functionals": {"spread_of_the_binding_energy_at_mid-gap": "1.58 eV, or 43% of HSE06's binding energy", "all_give_the_reaction_with_the_elements_one_sign": true, "all_give_one_effect_on_the_gap": false}, "bare_at_mid-gap_in_HSE06": [{"charge": "+2", "net_spin_moment_mu_B": 0, "atoms": [{"atom": "Si157", "bonds_angstrom": {"O233": 1.594, "O204": 1.61, "O177": 1.629, "O134": 1.816}, "bond_angles_degrees": [94.7, 100.8, 105.3, 106.9, 123.1, 127.9], "iao_charge": 1.8, "iao_charge_in_the_clean_stack": 1.75}, {"atom": "Zn44", "bonds_angstrom": {"O224": 1.837, "O106": 1.851, "O126": 2.046, "O234": 2.139}, "bond_angles_degrees": [87.4, 92.5, 96.8, 97.9, 107.7, 158.4], "iao_charge": 1.53, "iao_charge_in_the_clean_stack": 1.53}, {"atom": "In33", "bonds_angstrom": {"O106": 2.033, "O78": 2.053, "O79": 2.082, "O122": 2.145, "O241": 2.207}, "iao_charge": 1.3, "iao_charge_in_the_clean_stack": 1.25}, {"atom": "In34", "bonds_angstrom": {"O98": 2.021, "O222": 2.12, "O78": 2.121, "O183": 2.241, "O82": 2.252}, "iao_charge": 1.3, "iao_charge_in_the_clean_stack": 1.29}, {"atom": "O192", "bonds_angstrom": {"Si158": 1.615, "In36": 2.102, "In23": 2.38}, "bond_angles_degrees": [92.8, 98.4, 114.5], "iao_charge": -0.89, "iao_charge_in_the_clean_stack": -0.91}, {"atom": "In36", "bonds_angstrom": {"O221": 2.024, "O233": 2.056, "O120": 2.067, "O192": 2.102, "O134": 2.256}, "iao_charge": 1.32, "iao_charge_in_the_clean_stack": 1.34}, {"atom": "O87", "bonds_angstrom": {"Si158": 1.606, "Si149": 1.638}, "bond_angles_degrees": [123.2], "iao_charge": -0.91, "iao_charge_in_the_clean_stack": -0.88}, {"atom": "Zn48", "bonds_angstrom": {"O89": 1.955, "O111": 1.957, "O107": 2.057, "O105": 2.11}, "bond_angles_degrees": [79.6, 91.6, 93.9, 103.2, 151.0, 158.5], "iao_charge": 1.54, "iao_charge_in_the_clean_stack": 1.54}], "distances_across_the_defect_angstrom": {"Zn44–In33": 3.47, "Si157–Zn44": 5.73, "Si157–In33": 6.25}, "new_bonds_angstrom": {"In36–O192": 2.1, "Zn44–O126": 2.05, "Zn56–O77": 2.13, "O134–Si157": 1.82}, "broken_bonds_angstrom": {"In34–O192": 3.06, "In36–O87": 3.13, "Zn48–O126": 2.98, "Zn56–O233": 3.49}, "largest_move_of_a_host_atom_angstrom": {"within 5 Å": 2.14, "beyond": 1.12}, "included_correction_for_periodic_images_eV": 0.16}], "passivated_in_HSE06": [{"charge": "0", "net_spin_moment_mu_B": 0, "atoms": [{"atom": "Cl246", "bonds_angstrom": {"Si157": 2.135}, "iao_charge": -0.35}, {"atom": "Cl247", "bonds_angstrom": {"Zn44": 2.347, "In33": 2.673}, "bond_angles_degrees": [82.8], "iao_charge": -0.45}, {"atom": "Si157", "bonds_angstrom": {"O233": 1.557, "O177": 1.616, "O204": 1.621, "Cl246": 2.135}, "bond_angles_degrees": [100.1, 101.6, 108.6, 112.7, 113.3, 119.8], "iao_charge": 1.68, "iao_charge_in_the_clean_stack": 1.75}, {"atom": "Zn44", "bonds_angstrom": {"O224": 1.895, "O106": 1.924, "O120": 2.059, "Cl247": 2.347}, "bond_angles_degrees": [87.1, 98.9, 103.5, 106.5, 110.0, 140.4], "iao_charge": 1.51, "iao_charge_in_the_clean_stack": 1.53}, {"atom": "In33", "bonds_angstrom": {"O106": 2.097, "O78": 2.154, "O79": 2.177, "O122": 2.192, "O241": 2.199, "Cl247": 2.673}, "iao_charge": 1.2, "iao_charge_in_the_clean_stack": 1.25}, {"atom": "In24", "bonds_angstrom": {"O76": 2.03, "O181": 2.089, "O79": 2.176, "O122": 2.25, "O99": 2.26}, "iao_charge": 1.25, "iao_charge_in_the_clean_stack": 1.24}, {"atom": "O77", "bonds_angstrom": {"Ga11": 1.84, "Ga12": 1.91, "Zn56": 2.061}, "bond_angles_degrees": [95.2, 124.9, 137.5], "iao_charge": -0.93, "iao_charge_in_the_clean_stack": -0.82}, {"atom": "In28", "bonds_angstrom": {"O134": 2.036, "O180": 2.127, "O120": 2.175, "O241": 2.191, "O113": 2.206}, "iao_charge": 1.23, "iao_charge_in_the_clean_stack": 1.3}], "distances_across_the_defect_angstrom": {"Zn44–In33": 3.33, "Si157–Zn44": 5.29, "Si157–In33": 5.35}, "new_bonds_angstrom": {"Ga6–O202": 2.09, "In28–O134": 2.04, "In33–Cl247": 2.67, "In36–O192": 2.11, "In36–O218": 2.38, "Zn44–O120": 2.06, "Zn44–Cl247": 2.35, "Zn56–O77": 2.06, "Si157–Cl246": 2.14}, "broken_bonds_angstrom": {"In24–O77": 2.95, "In28–O207": 3.61, "In34–O192": 3.31, "In36–O87": 3.59, "In36–O134": 2.65, "Zn44–O234": 2.98, "Zn56–O233": 4.35}, "largest_move_of_a_host_atom_angstrom": {"within 5 Å": 1.81, "beyond": 0.92}, "included_correction_for_periodic_images_eV": -0.01, "near_atoms_angstrom": {"Cl246": [1.41, -0.47, -0.52], "Cl247": [-1.57, 0.08, 0.75], "In33": [-1.48, 2.05, -1.05], "Si157": [2.14, -1.04, 1.4], "O177": [0.83, -1.77, 2.0], "Zn44": [-2.57, -1.1, -1.01], "O106": [-2.02, 0.35, -2.16], "O79": [0.04, 3.0, 0.18], "O210": [0.73, 2.03, 2.67], "O204": [2.5, 0.23, 2.35], "O224": [-2.04, -2.85, -0.54], "O76": [2.84, 2.21, -0.94], "O122": [-0.04, 2.81, -2.51], "Zn56": [2.96, 0.9, -2.29], "O241": [-3.04, 2.52, 0.42], "O233": [3.39, -1.88, 1.03], "O86": [1.45, 0.01, -3.8], "In24": [1.54, 3.75, -1.21], "Ga12": [0.69, 1.81, -3.92], "Si144": [-2.84, 2.97, 1.98], "O195": [-3.25, 1.6, 2.79], "O207": [-3.13, -1.07, 3.2], "In28": [-4.55, 0.94, 0.56], "O120": [-4.58, -0.85, -0.67], "O78": [-2.76, 3.38, -2.16], "O77": [2.5, 2.38, -3.65], "O134": [-5.27, -0.5, 1.81], "O113": [-5.24, 1.47, -1.47], "O99": [3.28, 4.84, -0.29], "O180": [5.19, 2.43, 1.4], "O181": [0.85, 5.43, -2.25], "Ga11": [3.73, 3.44, -4.52]}}], "higher_forms_with_the_passivant": {"charge 0": {"r²SCAN": [{"eV_higher": 0.06, "net_spin_moment_mu_B": 0, "new_bonds_angstrom": {"Ga6–O202": 2.22, "In28–O134": 2.02, "In33–Cl247": 2.7, "In36–O192": 2.09, "In36–O218": 2.4, "Zn44–Cl247": 2.27, "Zn56–O77": 2.1, "Si157–Cl246": 2.18}, "broken_bonds_angstrom": {"In24–O77": 2.72, "In28–O207": 3.7, "In34–O192": 3.23, "In36–O87": 3.48, "In36–O134": 2.93, "Zn56–O233": 4.61}}, {"eV_higher": 0.41, "net_spin_moment_mu_B": 0, "new_bonds_angstrom": {"In28–Cl247": 2.56, "In36–O192": 2.11, "Zn44–Cl246": 2.35, "Zn44–Cl247": 2.41, "Zn56–O77": 2.27, "Zn56–Cl246": 2.45, "O134–Si157": 1.8}, "broken_bonds_angstrom": {"In34–O192": 3.11, "In36–O87": 3.15, "Zn56–O233": 3.15}}, {"eV_higher": 0.54, "net_spin_moment_mu_B": 0, "new_bonds_angstrom": {"In28–Cl247": 2.51, "In36–O192": 2.21, "Zn44–Cl246": 2.56, "Zn44–Cl247": 2.36, "Zn56–O77": 2.13, "Si157–Cl246": 2.22}, "broken_bonds_angstrom": {"In34–O192": 2.99, "In36–O87": 2.76, "Zn56–O233": 3.66}}, {"eV_higher": 0.63, "net_spin_moment_mu_B": 0, "new_bonds_angstrom": {"In28–Cl247": 2.49, "In36–O192": 2.21, "Zn44–O126": 2.11, "Zn44–Cl247": 2.38, "Zn56–O77": 2.12, "Si157–Cl246": 2.15}, "broken_bonds_angstrom": {"In24–O77": 2.65, "In34–O192": 3.08, "Zn48–O126": 2.81, "Zn56–O233": 3.79}}, {"eV_higher": 1.17, "net_spin_moment_mu_B": 0, "new_bonds_angstrom": {"In33–Cl246": 2.69, "In36–O192": 2.35, "Zn44–Cl246": 2.29, "Zn56–Cl246": 2.44, "Si157–Cl247": 2.04}, "broken_bonds_angstrom": {"Zn56–O86": 3.08}}]}}, "charges_tried_and_not_held_with_the_passivant": {"HSE06": {"+1": "the charge or a change of bonds went elsewhere in the stack"}, "r²SCAN": {"+2": "a hole lay in the stack's own filled states, wholly or in part", "+1": "a hole lay in the stack's own filled states, wholly or in part"}}, "run_times": ["r²SCAN relaxation in our DFT code, 37 runs (244 to 246 atoms): 64 to 1,077 s each on 16 vCPUs (AMD EPYC, AMD EPYC 9755, AMD EPYC 9R45, Intel Xeon, Intel Xeon 6975P-C, Intel Xeon Platinum 8375C).", "search of the defect's forms with the learned potential PET-MAD, 4 runs (244 to 246 atoms): 304 to 568 s each on 16 vCPUs (AMD EPYC).", "r²SCAN single point with a search for lower states in our DFT code, 5 runs (244 to 246 atoms): 119 to 375 s each on 16 vCPUs (AMD EPYC, Intel Xeon).", "r²SCAN rough single points on the proposed forms in our DFT code, 9 runs (244 to 246 atoms): 41 to 202 s each on 16 vCPUs (AMD EPYC, AMD EPYC 9755, Intel Xeon, Intel Xeon 6975P-C, Intel Xeon Platinum 8488C).", "relaxations with a learned potential, and not DFT, 8 runs (244 to 246 atoms): 8 to 15 s each on one shared H100.", "HSE06 relaxation in our DFT code, 3 runs (245 to 246 atoms): 430 to 558 s each on 16 vCPUs (AMD EPYC).", "HSE06 single point with a search for lower states in our DFT code, 4 runs (244 to 245 atoms): 35 to 66 s each on one H200.", "HSE06 relaxation in our DFT code, 3 runs (244 to 246 atoms): 21 to 24 s each on one H100.", "HSE06 relaxation in our DFT code, 2 runs (244 atoms): 23 to 40 s each on one H200.", "HISS single point with a search for lower states in our DFT code, 3 runs (244 to 245 atoms): 50 to 78 s each on one H200.", "HISS single point with a search for lower states in our DFT code, 2 runs (244 to 246 atoms): 54 to 72 s each on one H100.", "TASK single point with a search for lower states in our DFT code, 4 runs (244 to 245 atoms): 122 to 299 s each on 16 vCPUs (AMD EPYC, Intel Xeon).", "HSE06 relaxation in our DFT code (246 atoms): 4,952 s on 32 vCPUs (Intel Xeon).", "HSE06 single point with a search for lower states in our DFT code (246 atoms): 41 s on one H100.", "r²SCAN relaxation in our DFT code (245 atoms): 17 s on one H100."]}